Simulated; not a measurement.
{"formula": "Ca2MnTa2O8", "space_group": "C2/c", "property": "effective masses", "method": {"name": "r²SCAN+U without spin–orbit coupling or phonons, as the bare bands' conductivity masses, averaged over each edge's carriers at 300 K", "program": "The DFT code and BoltzTraP2 26.3.1"}, "notes": ["A carrier's mass is the harmonic mean over directions.", "The distance to the next band is the least at one k-point, among the states within 0.1 eV of the edge.", "The masses are averaged over magnetic domains.", "Spin–orbit coupling on its heavy atoms can change the masses markedly.", "The moments are held in their order, which a real crystal may have lost at 300 K. Another order, even of nearly the same energy, can halve or double a heavy mass.", "Values are capped at 50 mₑ. A heavier mass is only rough, and the interpolation's noise can make it far too light.", "These masses can depend strongly on the U, and with the same U two codes differed by a quarter in one of our tests. Real carriers in such a crystal may hop as small polarons, which are left out.", "The remaining notes are on the crystal's structure and ground state.", "In our tests on oxides of divalent Mn or Ni, the gap in r²SCAN with a U was mostly too narrow, by up to 1.8 eV.", "r²SCAN+U can choose the wrong magnetic order, or give one to a crystal that really has none."], "caution": "Some of these results are doubtful; see the notes after them.", "structure": {"cell": {"a": 18.979, "b": 6.353, "c": 5.442, "beta": 91.67}, "sites": [["Ca", "8f", 0.2093, 0.1742, 0.2446], ["Mn", "4e", 0, 0.1422, 0.25], ["Ta", "8f", 0.1136, 0.3528, 0.7529], ["O", "8f", 0.0586, 0.1519, 0.5898], ["O", "8f", 0.0717, 0.3785, 0.0847], ["O", "8f", 0.1829, 0.438, 0.4954], ["O", "8f", 0.1856, 0.155, 0.8429]], "relaxed_in": "r²SCAN+U (U = 1.7 eV on Mn)", "starting_structure": "a calculated one from the Materials Project"}, "values": {"electron_mass_mₑ": 5.7, "electron_masses_by_direction_mₑ": {"at 15° from c": 2.7, "at 15° from the normal to the bc plane": 7.8, "along b": 45}, "electron_density_of_states_mass_mₑ": 8.0, "effective_density_of_conduction_states_at_300_K_per_cm3": 5.6e+20, "distance_to_the_next_conduction_band_of_its_spin_eV": 0.0, "hole_mass_mₑ": 11, "hole_masses_by_direction_mₑ": {"normal to the ab plane": 4.2, "along a": 48, "along b": "over 50"}, "hole_density_of_states_mass_mₑ": 12, "effective_density_of_valence_states_at_300_K_per_cm3": 1e+21, "distance_to_the_next_valence_band_of_its_spin_eV": 0.0}, "ground_state": {"method": "r²SCAN+U", "program": "dft", "energy_above_hull_meV_per_atom": 78, "magnetic_order": "antiferromagnetic"}, "notes_on_the_results": {"notes": ["Holes: 4.19 mₑ normal to the ab plane, 48.1 along a and 320 along b, with a harmonic mean of 11.4. Their density-of-states mass, with all bands and valleys, is 11.9 mₑ. At the edge's own wavevector, the next band of its spin lies 0.01 eV lower. Among the states within 0.1 eV of the edge, that vertical distance falls to zero.", "The magnetic cell is twice as large as the crystal's primitive cell. That folds the bands, so the next band can be the same one, brought from another wavevector."], "on_the_method": {"known_error": "We have no test on magnets or on bands as narrow as its electrons' and holes', whose masses depend strongly on the functional and the U, and whose real carriers often hop as small polarons."}}, "run_times": {"this_property": ["r²SCAN+U single point with band energies, 11 runs (52 atoms, 60 k-points, spin-polarised): from 36 s (bands at 2 k-points) to 4.8 min (bands at 160 k-points) on 16 vCPUs (AMD EPYC), summing to 37 min.", "BoltzTraP2, band interpolation and Boltzmann transport (52 atoms, 22 bands, 665 irreducible k-points): 54 s on 4 vCPUs (AMD EPYC).", "Together these used 9.9 vCPU-hours."]}}